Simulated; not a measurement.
{"pair": "N–Rh", "atomic_numbers": [7, 45], "series": ["Short-range repulsion between N and another atom", "Short-range repulsion between Rh and another atom"], "about": "The energy of two neutral atoms as they're pushed together, over that of the separate atoms in the same method. It sets how an ion scatters and slows in plasma etching, sputtering and implantation. Each value is that of the lowest electronic state found with the nuclei at rest. A real collision can be too fast to stay in that state, and can eject electrons, and in a solid the neighbours change the last few eV.", "method": "All-electron calculations in PySCF, spin-unrestricted, with scalar relativity (spin-free X2C), Gaussian nuclei, density fitting and no spin–orbit coupling. The basis is Dyall's uncontracted all-electron triple-zeta one, to which we added even-tempered diffuse functions, and d and f functions in its gaps. It has no counterpoise correction. Of the functionals, r²SCAN is the main one, and only ωB97M-V has a term for dispersion.", "search": "At each distance r²SCAN searched the spins and the numbers of filled σ, π, δ and φ orbitals, in the like double-zeta basis, with real orbitals and the symmetry C2v. It moved one electron at a time, tried the neighbouring distances' configurations and orbitals, and tried opposite spins on the two atoms. The other methods ranked up to twelve of its configurations within 2 eV of its lowest, in that basis. Its own lowest few and each of theirs were then run in the triple-zeta basis, where each method gives its lowest. They all start from r²SCAN's orbitals, so they can miss a state that it puts higher or lacks, as where Hartree–Fock would part the two spins further, or slide into another of the same symmetry. No solution's stability was tested, so one may be a saddle point, and too high. For each free atom, up to eight within 2 eV were run in every method. A d-block atom was also run from every high-spin filling of its s and d orbitals, and of their hybrids. Under about 100 eV, Hartree–Fock then made a like search of its own for the pair, and gives the lower of its two results. MP2 and CCSD(T) weren't run on that search's states.", "correlated_methods": "CCSD(T) is unrestricted MP2 in the triple-zeta basis, plus the difference between CCSD(T) and MP2 in the double-zeta one, without its highest empty orbitals. For the pair it's the lowest over the configurations that are lowest in r²SCAN, ωB97M-V or MP2. A run with an amplitude over 0.6 has broken down, and isn't counted, for the pair or for an atom. CCSD(T) also needs the same Hartree–Fock determinant in both bases. So under 100 eV it isn't given where a jump in the difference between their MP2 correlation energies suggests otherwise, as at about 0.2% of points. MP2 and CCSD(T) correlate the outer 22 of the 52 electrons, and are given only at distances where a gap still lies between those and the rest. In MP2 tests of four heavy pairs that freeze shallow shells, that raised the repulsion by up to 4% at 20 to 110 eV, and by up to 16% at a few eV.", "formulas": "ZBL, Kr–C and Molière aren't calculations of this pair. They're the general screened Coulomb formulas that simulators of sputtering and implantation use, with the last two on Firsov's screening length, as in SDTrimSP's manual (Mutzke et al., report IPP 2019-02).", "numerical_checks": "A sample of 89 pairs was searched again, about twice as widely. Atoms with open d shells are the hardest to search, and there is one such atom in 39 of those pairs, and two in 14. Of the sample's 1845 distances, the second search was over 0.05 eV lower at 5 (at worst by 0.08 eV, for Mg–La at 2.2 Å, or 4% of its energy of 2.11 eV), and the first at 4 (at worst by 0.12 eV, for Br–Zr at 2 Å, or 7.1% of its energy of -1.67 eV). At 24 test geometries of 12 pairs, a much finer grid, exact integrals on the same density, and dropping fewer nearly dependent functions each moved r²SCAN's repulsion by at most 0.004 eV, and at most 0.7%.", "lab_check": "This sort of pair hasn't been checked against measurements, which we have only for pairs of noble gases. Pairs of noble gases missed our check against 26 curves of 14 pairs, which were fitted to the scattering of fast beams between 1954 and 1974, and mostly come from one review (Leonas, Sov. Phys. Usp. 15, 266 (1973)). At the middles of those curves, from 0.4 to 78 eV, r²SCAN's closest approach is off by a mean 5.4% (the mark was 5%, the signed mean is +3.7% and the worst 13%), CCSD(T)'s by 5.4% and the ZBL formula's by 9.7%. In its changes between pairs, of a mean 0.61 Å, r²SCAN is off by 21% (the mark was a third), with the right sign in 219 of the 222 over 0.1 Å.", "doubts": ["Some of these results are doubtful; see the notes after them."], "free_atoms_in_r²SCAN": {"N": {"spin": 3, "highest_filled_level_eV": -8.89}, "Rh": {"spin": 3, "highest_filled_level_eV": -4.94, "spin_in_other_methods": {"LDA": 1, "MP2": 1}}}, "energies_eV": [{"distance_Å": 0.15, "r²SCAN": 10327.8, "LDA": 10317.9, "PBE0": 10325.5, "ωB97M-V": 10327.6, "Hartree–Fock": 10331.0, "MP2": 10328.0, "CCSD(T)": 10328.7, "ZBL": 10497.2, "Kr–C": 10348.7, "Molière": 9931.3}, {"distance_Å": 0.2, "r²SCAN": 6065.8, "LDA": 6055.9, "PBE0": 6065.0, "ωB97M-V": 6066.8, "Hartree–Fock": 6075.0, "MP2": 6071.2, "CCSD(T)": 6072.1, "ZBL": 6032.8, "Kr–C": 5972.4, "Molière": 5778.8}, {"distance_Å": 0.25, "r²SCAN": 3803.6, "LDA": 3795.3, "PBE0": 3802.7, "ωB97M-V": 3804.1, "Hartree–Fock": 3810.3, "MP2": 3807.2, "CCSD(T)": 3807.9, "ZBL": 3765.4, "Kr–C": 3759.8, "Molière": 3701.3}, {"distance_Å": 0.3, "r²SCAN": 2482.2, "LDA": 2475.2, "PBE0": 2481.4, "ωB97M-V": 2482.4, "Hartree–Fock": 2487.0, "MP2": 2484.0, "CCSD(T)": 2484.6, "ZBL": 2484.3, "Kr–C": 2503.8, "Molière": 2529.8}, {"distance_Å": 0.35, "r²SCAN": 1685.3, "LDA": 1679.0, "PBE0": 1684.7, "ωB97M-V": 1685.5, "Hartree–Fock": 1689.3, "MP2": 1686.4, "CCSD(T)": 1686.9, "ZBL": 1707.7, "Kr–C": 1734.7, "Molière": 1810.3}, {"distance_Å": 0.4, "r²SCAN": 1188.2, "LDA": 1182.5, "PBE0": 1187.7, "ωB97M-V": 1188.5, "Hartree–Fock": 1191.9, "MP2": 1189.2, "CCSD(T)": 1189.6, "ZBL": 1212.1, "Kr–C": 1238.4, "Molière": 1339.0}, {"distance_Å": 0.45, "r²SCAN": 865.0, "LDA": 859.7, "PBE0": 864.5, "ωB97M-V": 865.3, "Hartree–Fock": 868.5, "MP2": 866.0, "CCSD(T)": 866.4, "ZBL": 882.9, "Kr–C": 905.2, "Molière": 1014.9}, {"distance_Å": 0.5, "r²SCAN": 642.8, "LDA": 638.0, "PBE0": 642.5, "ωB97M-V": 643.4, "Hartree–Fock": 646.7, "MP2": 643.8, "CCSD(T)": 644.3, "ZBL": 656.9, "Kr–C": 674.8, "Molière": 783.4}, {"distance_Å": 0.6, "r²SCAN": 355.6, "LDA": 351.4, "PBE0": 355.2, "ωB97M-V": 355.7, "Hartree–Fock": 358.7, "MP2": 356.0, "CCSD(T)": 356.4, "ZBL": 382.6, "Kr–C": 393.1, "Molière": 485.2}, {"distance_Å": 0.7, "r²SCAN": 192.1, "LDA": 188.5, "PBE0": 191.6, "ωB97M-V": 191.9, "Hartree–Fock": 194.9, "MP2": 191.8, "CCSD(T)": 192.3, "ZBL": 234.7, "Kr–C": 240.7, "Molière": 311.3}, {"distance_Å": 0.8, "r²SCAN": 103.6, "LDA": 100.5, "PBE0": 103.1, "ωB97M-V": 103.2, "Hartree–Fock": 106.5, "MP2": 103.0, "CCSD(T)": 103.6, "ZBL": 149.6, "Kr–C": 153.1, "Molière": 204.5}, {"distance_Å": 0.9, "r²SCAN": 55.68, "LDA": 52.83, "PBE0": 55.33, "ωB97M-V": 55.31, "Hartree–Fock": 58.93, "MP2": 54.96, "CCSD(T)": 55.59, "ZBL": 98.19, "Kr–C": 100.4, "Molière": 136.7}, {"distance_Å": 1.0, "r²SCAN": 29.18, "LDA": 26.42, "PBE0": 28.92, "ωB97M-V": 28.85, "Hartree–Fock": 33.0, "MP2": 28.3, "CCSD(T)": 29.06, "ZBL": 66.01, "Kr–C": 67.32, "Molière": 92.53}, {"distance_Å": 1.1, "r²SCAN": 14.16, "LDA": 11.4, "PBE0": 14.01, "ωB97M-V": 13.92, "Hartree–Fock": 18.69, "MP2": 13.04, "CCSD(T)": 14.02, "ZBL": 45.27, "Kr–C": 45.99, "Molière": 63.29}, {"distance_Å": 1.2, "r²SCAN": 5.535, "LDA": 2.781, "PBE0": 5.517, "ωB97M-V": 5.431, "Hartree–Fock": 10.63, "MP2": 4.068, "CCSD(T)": 5.379, "ZBL": 31.58, "Kr–C": 31.88, "Molière": 43.66}, {"distance_Å": 1.3, "r²SCAN": 0.687, "LDA": -2.05, "PBE0": 0.805, "ωB97M-V": 0.734, "Hartree–Fock": 6.064, "MP2": -1.234, "CCSD(T)": 0.499, "ZBL": 22.37, "Kr–C": 22.35, "Molière": 30.33}, {"distance_Å": 1.4, "r²SCAN": -1.93, "LDA": -4.554, "PBE0": -1.706, "ωB97M-V": -1.721, "Hartree–Fock": 3.727, "MP2": -4.24, "CCSD(T)": -2.09, "ZBL": 16.07, "Kr–C": 15.81, "Molière": 21.19}, {"distance_Å": 1.5, "r²SCAN": -3.263, "LDA": -5.624, "PBE0": -2.963, "ωB97M-V": -2.971, "Hartree–Fock": 2.634, "MP2": -5.665, "CCSD(T)": -3.279, "ZBL": 11.69, "Kr–C": 11.27, "Molière": 14.89}], "closest_approach": {"about": "The turning point of a head-on collision with that energy in the centre-of-mass frame, by interpolating each method's energies.", "values": [{"energy_eV": 1, "distance_Å": {"r²SCAN": 1.291, "LDA": 1.23, "PBE0": 1.294, "ωB97M-V": 1.292, "MP2": 1.251, "CCSD(T)": 1.286, "ZBL": 2.415, "Kr–C": 2.259, "Molière": 2.3}, "formulas'_errors_in_%_of_r²SCAN's_distance": {"ZBL": 87.0, "Kr–C": 74.9, "Molière": 78.1}, "of_the_methods_but_Hartree–Fock": {"spread_in_%_of_r²SCAN's_distance": 5.0, "against_ZBL": "all stop the atoms closer together"}}, {"energy_eV": 3, "distance_Å": {"r²SCAN": 1.245, "LDA": 1.197, "PBE0": 1.246, "ωB97M-V": 1.244, "Hartree–Fock": 1.458, "MP2": 1.216, "CCSD(T)": 1.241, "ZBL": 1.974, "Kr–C": 1.907, "Molière": 1.968}, "formulas'_errors_in_%_of_r²SCAN's_distance": {"ZBL": 58.6, "Kr–C": 53.2, "Molière": 58.1}, "of_the_methods_but_Hartree–Fock": {"spread_in_%_of_r²SCAN's_distance": 4.0, "against_ZBL": "all stop the atoms closer together"}}, {"energy_eV": 10, "distance_Å": {"r²SCAN": 1.141, "LDA": 1.113, "PBE0": 1.14, "ωB97M-V": 1.139, "Hartree–Fock": 1.211, "MP2": 1.128, "CCSD(T)": 1.14, "ZBL": 1.551, "Kr–C": 1.536, "Molière": 1.614}, "formulas'_errors_in_%_of_r²SCAN's_distance": {"ZBL": 35.9, "Kr–C": 34.6, "Molière": 41.4}, "of_the_methods_but_Hartree–Fock": {"spread_in_%_of_r²SCAN's_distance": 2.5, "against_ZBL": "all stop the atoms closer together"}}, {"energy_eV": 30, "distance_Å": {"r²SCAN": 0.996, "LDA": 0.983, "PBE0": 0.995, "ωB97M-V": 0.994, "Hartree–Fock": 1.017, "MP2": 0.992, "CCSD(T)": 0.995, "ZBL": 1.215, "Kr–C": 1.217, "Molière": 1.303}, "formulas'_errors_in_%_of_r²SCAN's_distance": {"ZBL": 22.0, "Kr–C": 22.2, "Molière": 30.8}, "of_the_methods_but_Hartree–Fock": {"spread_in_%_of_r²SCAN's_distance": 1.3, "against_ZBL": "all stop the atoms closer together"}}, {"energy_eV": 100, "distance_Å": {"r²SCAN": 0.806, "LDA": 0.801, "PBE0": 0.805, "ωB97M-V": 0.805, "Hartree–Fock": 0.811, "MP2": 0.805, "CCSD(T)": 0.806, "ZBL": 0.896, "Kr–C": 0.901, "Molière": 0.98}, "formulas'_errors_in_%_of_r²SCAN's_distance": {"ZBL": 11.2, "Kr–C": 11.8, "Molière": 21.6}, "of_the_methods_but_Hartree–Fock": {"spread_in_%_of_r²SCAN's_distance": 0.6, "against_ZBL": "all stop the atoms closer together"}}, {"energy_eV": 300, "distance_Å": {"r²SCAN": 0.628, "LDA": 0.626, "PBE0": 0.628, "ωB97M-V": 0.628, "Hartree–Fock": 0.63, "MP2": 0.628, "CCSD(T)": 0.628, "ZBL": 0.649, "Kr–C": 0.654, "Molière": 0.709}, "formulas'_errors_in_%_of_r²SCAN's_distance": {"ZBL": 3.3, "Kr–C": 4.1, "Molière": 12.8}, "of_the_methods_but_Hartree–Fock": {"spread_in_%_of_r²SCAN's_distance": 0.4, "against_ZBL": "all stop the atoms closer together"}}, {"energy_eV": 1000, "distance_Å": {"r²SCAN": 0.4267, "LDA": 0.4258, "PBE0": 0.4266, "ωB97M-V": 0.4267, "Hartree–Fock": 0.4272, "MP2": 0.4268, "CCSD(T)": 0.4269, "ZBL": 0.4299, "Kr–C": 0.4337, "Molière": 0.4528}, "formulas'_errors_in_%_of_r²SCAN's_distance": {"ZBL": 0.8, "Kr–C": 1.7, "Molière": 6.1}, "of_the_methods_but_Hartree–Fock": {"spread_in_%_of_r²SCAN's_distance": 0.3, "against_ZBL": "all stop the atoms closer together"}}, {"energy_eV": 3000, "distance_Å": {"r²SCAN": 0.2772, "LDA": 0.2769, "PBE0": 0.2772, "ωB97M-V": 0.2772, "Hartree–Fock": 0.2774, "MP2": 0.2773, "CCSD(T)": 0.2773, "ZBL": 0.2766, "Kr–C": 0.2771, "Molière": 0.2767}, "formulas'_errors_in_%_of_r²SCAN's_distance": {"ZBL": -0.2, "Kr–C": -0.1, "Molière": -0.2}, "of_the_methods_but_Hartree–Fock": {"spread_in_%_of_r²SCAN's_distance": 0.1, "against_ZBL": "all stop the atoms farther apart"}}]}, "momentum_transfer_cross_section": {"about": "The classical scattering integral of 1 − cos θ over the impact area, at that energy in the centre-of-mass frame, by our own quadrature. A calculated curve counts only where it's positive, so the pair's attraction is left out. The nuclear stopping is the energy that the moving atom loses to one at rest, integrated over the impact area, and so is that area times half its loss in a head-on collision. It's for the elements' mean masses, and leaves out electronic stopping.", "values": [{"energy_eV": 100, "area_Å²": {"r²SCAN": 2.36, "LDA": 2.33, "PBE0": 2.35, "ωB97M-V": 2.36, "MP2": 2.36, "CCSD(T)": 2.36, "ZBL": 3.06, "Kr–C": 3.1, "Molière": 3.63}, "formulas'_errors_in_%_of_r²SCAN's_area": {"ZBL": 29.6, "Kr–C": 31.2, "Molière": 53.9}, "nuclear_stopping": {"N on Rh": {"energy_in_the_laboratory_eV": 114, "eV_Å²": {"r²SCAN": 56.6, "ZBL": 73.3}}, "Rh on N": {"energy_in_the_laboratory_eV": 835, "eV_Å²": {"r²SCAN": 416.0, "ZBL": 538.0}}}}, {"energy_eV": 300, "area_Å²": {"r²SCAN": 1.49, "LDA": 1.48, "PBE0": 1.49, "ωB97M-V": 1.49, "MP2": 1.49, "CCSD(T)": 1.49, "ZBL": 1.67, "Kr–C": 1.69, "Molière": 2.01}, "formulas'_errors_in_%_of_r²SCAN's_area": {"ZBL": 12.0, "Kr–C": 13.8, "Molière": 34.9}, "nuclear_stopping": {"N on Rh": {"energy_in_the_laboratory_eV": 341, "eV_Å²": {"r²SCAN": 107.0, "ZBL": 120.0}}, "Rh on N": {"energy_in_the_laboratory_eV": 2504, "eV_Å²": {"r²SCAN": 786.0, "ZBL": 881.0}}}}, {"energy_eV": 1000, "area_Å²": {"r²SCAN": 0.761, "LDA": 0.758, "PBE0": 0.761, "ωB97M-V": 0.761, "MP2": 0.762, "CCSD(T)": 0.762, "ZBL": 0.772, "Kr–C": 0.786, "Molière": 0.892}, "formulas'_errors_in_%_of_r²SCAN's_area": {"ZBL": 1.4, "Kr–C": 3.3, "Molière": 17.3}, "nuclear_stopping": {"N on Rh": {"energy_in_the_laboratory_eV": 1136, "eV_Å²": {"r²SCAN": 182.0, "ZBL": 185.0}}, "Rh on N": {"energy_in_the_laboratory_eV": 8347, "eV_Å²": {"r²SCAN": 1340.0, "ZBL": 1360.0}}}}, {"energy_eV": 3000, "area_Å²": {"r²SCAN": 0.34, "LDA": 0.34, "PBE0": 0.34, "ωB97M-V": 0.341, "MP2": 0.341, "CCSD(T)": 0.341, "ZBL": 0.341, "Kr–C": 0.345, "Molière": 0.36}, "formulas'_errors_in_%_of_r²SCAN's_area": {"ZBL": 0.0, "Kr–C": 1.3, "Molière": 5.8}, "nuclear_stopping": {"N on Rh": {"energy_in_the_laboratory_eV": 3408, "eV_Å²": {"r²SCAN": 245.0, "ZBL": 245.0}}, "Rh on N": {"energy_in_the_laboratory_eV": 25040, "eV_Å²": {"r²SCAN": 1800.0, "ZBL": 1800.0}}}}]}, "electronic_states": {"about": "In r²SCAN. The screening is the energy as a share of the bare nuclei's repulsion. The spin is the excess of electrons with one spin over those with the other, or 2S. Where S² is well over S(S + 1), the determinant mixes several spin states, and its spin needn't be the true ground state's. Other methods' spins are given where their lowest configuration's differs. A dipole is positive if the second atom's end is. The next configuration's energy is over the lowest's, and is given only where one that was run lies within 1 eV. It has to differ in its numbers of σ, π, δ or φ electrons, or of doubly filled orbitals.", "values": [{"distance_Å": 0.15, "screening": 0.342, "electrons": "22 σ, 22 π, 8 δ", "spin": 2, "S²": 2.02, "highest_filled_level_eV": -6.04, "dipole_D": -0.84, "starts_tried": 11}, {"distance_Å": 0.2, "screening": 0.267, "electrons": "23 σ, 21 π, 8 δ", "spin": 2, "S²": 2.0, "highest_filled_level_eV": -3.89, "dipole_D": -0.44, "next_configuration_eV": 0.64, "starts_tried": 11}, {"distance_Å": 0.25, "screening": 0.21, "electrons": "23 σ, 21 π, 8 δ", "spin": 2, "S²": 2.0, "highest_filled_level_eV": -3.96, "dipole_D": -0.26, "next_configuration_eV": 0.64, "starts_tried": 11}, {"distance_Å": 0.3, "screening": 0.164, "electrons": "23 σ, 21 π, 8 δ", "spin": 2, "S²": 2.0, "highest_filled_level_eV": -4.16, "dipole_D": -0.21, "next_configuration_eV": 0.37, "starts_tried": 11}, {"distance_Å": 0.35, "screening": 0.13, "electrons": "23 σ, 21 π, 8 δ", "spin": 2, "S²": 2.01, "highest_filled_level_eV": -4.21, "dipole_D": -0.35, "next_configuration_eV": 0.03, "starts_tried": 12}, {"distance_Å": 0.4, "screening": 0.105, "electrons": "22 σ, 22 π, 8 δ", "spin": 2, "S²": 2.04, "highest_filled_level_eV": -4.24, "dipole_D": 1.94, "next_configuration_eV": 0.27, "starts_tried": 11}, {"distance_Å": 0.45, "screening": 0.0858, "electrons": "22 σ, 22 π, 8 δ", "spin": 2, "S²": 2.04, "highest_filled_level_eV": -4.28, "dipole_D": 1.36, "next_configuration_eV": 0.31, "starts_tried": 12}, {"distance_Å": 0.5, "screening": 0.0709, "electrons": "23 σ, 21 π, 8 δ", "spin": 2, "S²": 2.01, "highest_filled_level_eV": -3.9, "dipole_D": -2.62, "next_configuration_eV": 0.29, "starts_tried": 15}, {"distance_Å": 0.6, "screening": 0.047, "electrons": "23 σ, 21 π, 8 δ", "spin": 2, "S²": 2.01, "highest_filled_level_eV": -3.28, "dipole_D": -2.39, "spin_in_other_methods": {"LDA": 0, "PBE0": 0, "ωB97M-V": 0, "MP2": 0, "CCSD(T)": 0}, "next_configuration_eV": 0.12, "starts_tried": 12}, {"distance_Å": 0.7, "screening": 0.0296, "electrons": "24 σ, 20 π, 8 δ", "spin": 0, "S²": 0.0, "highest_filled_level_eV": -3.72, "dipole_D": -5.21, "spin_in_other_methods": {"Hartree–Fock": 2}, "next_configuration_eV": 0.51, "starts_tried": 9}, {"distance_Å": 0.8, "screening": 0.0183, "electrons": "24 σ, 20 π, 8 δ", "spin": 0, "S²": 0.0, "highest_filled_level_eV": -3.82, "dipole_D": -4.94, "next_configuration_eV": 0.71, "starts_tried": 8}, {"distance_Å": 0.9, "screening": 0.011, "electrons": "24 σ, 20 π, 8 δ", "spin": 0, "S²": 0.0, "highest_filled_level_eV": -3.98, "dipole_D": -4.4, "next_configuration_eV": 0.82, "starts_tried": 7}, {"distance_Å": 1.0, "screening": 0.00643, "electrons": "24 σ, 20 π, 8 δ", "spin": 0, "S²": 0.0, "highest_filled_level_eV": -4.21, "dipole_D": -3.64, "next_configuration_eV": 0.83, "starts_tried": 7}, {"distance_Å": 1.1, "screening": 0.00343, "electrons": "24 σ, 20 π, 8 δ", "spin": 0, "S²": 0.0, "highest_filled_level_eV": -4.46, "dipole_D": -2.74, "next_configuration_eV": 0.71, "starts_tried": 7}, {"distance_Å": 1.2, "screening": 0.00146, "electrons": "24 σ, 20 π, 8 δ", "spin": 0, "S²": 0.0, "highest_filled_level_eV": -4.7, "dipole_D": -1.8, "spin_in_other_methods": {"Hartree–Fock": 2}, "next_configuration_eV": 0.47, "starts_tried": 17}, {"distance_Å": 1.3, "screening": 0.000197, "electrons": "24 σ, 20 π, 8 δ", "spin": 0, "S²": 0.0, "highest_filled_level_eV": -4.89, "dipole_D": -0.86, "spin_in_other_methods": {"Hartree–Fock": 2}, "next_configuration_eV": 0.19, "starts_tried": 30}, {"distance_Å": 1.4, "screening": -0.000596, "electrons": "23 σ, 21 π, 8 δ", "spin": 2, "S²": 2.01, "highest_filled_level_eV": -4.4, "dipole_D": 0.99, "spin_in_other_methods": {"LDA": 0, "MP2": 0, "CCSD(T)": 0}, "next_configuration_eV": 0.07, "starts_tried": 31}, {"distance_Å": 1.5, "screening": -0.00108, "electrons": "23 σ, 21 π, 8 δ", "spin": 2, "S²": 2.01, "highest_filled_level_eV": -4.73, "dipole_D": 1.63, "spin_in_other_methods": {"LDA": 0, "MP2": 0, "CCSD(T)": 0}, "next_configuration_eV": 0.28, "starts_tried": 29}]}, "convergence_with_the_basis": [{"distance_Å": 0.3, "r²SCAN_eV": {"double_zeta": 2491.7, "triple_zeta": 2482.2, "quadruple_zeta": 2481.2}, "triple_over_quadruple_in_%": 0.0}, {"distance_Å": 0.6, "r²SCAN_eV": {"double_zeta": 360.6, "triple_zeta": 355.6, "quadruple_zeta": 354.8}, "triple_over_quadruple_in_%": 0.2}, {"distance_Å": 1.0, "r²SCAN_eV": {"double_zeta": 30.58, "triple_zeta": 29.18, "quadruple_zeta": 28.99}, "triple_over_quadruple_in_%": 0.7}, {"distance_Å": 1.2, "r²SCAN_eV": {"double_zeta": 6.126, "triple_zeta": 5.535, "quadruple_zeta": 5.485}, "triple_over_quadruple_in_%": 0.9}], "against_VASP": {"about": "How close VASP's PAW files can come. These are other runs than those above: r²SCAN without spin and with Fermi smearing of 0.3 eV, for the pair and its atoms, so that both codes treat spin and occupations alike. The values are free energies. VASP had its PBE-made files, a cubic box of 11 Å and the stated cutoff. Its error is against PySCF with all electrons, and includes those of its frozen cores, its overlapping spheres, its cutoff and its box, and that of PySCF's basis. The box's reached 3.5% in tests with Cs, at 3 eV. VASP's error is given as a percentage only where the all-electron repulsion is over 3 eV. A null is a run that didn't converge or finish, as VASP's may not where its spheres overlap far.", "values": [{"distance_Å": 0.7, "all_electrons_eV": 188.6, "VASP_eV": {"N and Rh at 400 eV": 142.5, "N and Rh_pv at 400 eV": 221.2, "N_h_GW and Rh_sv_GW at 900 eV": 192.2}, "error_in_%": {"N and Rh at 400 eV": -24.5, "N and Rh_pv at 400 eV": 17.3, "N_h_GW and Rh_sv_GW at 900 eV": 1.9}}, {"distance_Å": 0.8, "all_electrons_eV": 100.1, "VASP_eV": {"N and Rh at 400 eV": 87.1, "N and Rh_pv at 400 eV": 128.5, "N_h_GW and Rh_sv_GW at 900 eV": 103.2}, "error_in_%": {"N and Rh at 400 eV": -13.0, "N and Rh_pv at 400 eV": 28.4, "N_h_GW and Rh_sv_GW at 900 eV": 3.1}}, {"distance_Å": 0.9, "all_electrons_eV": 52.28, "VASP_eV": {"N and Rh at 400 eV": 52.61, "N and Rh_pv at 400 eV": 71.82, "N_h_GW and Rh_sv_GW at 900 eV": 54.17}, "error_in_%": {"N and Rh at 400 eV": 0.6, "N and Rh_pv at 400 eV": 37.4, "N_h_GW and Rh_sv_GW at 900 eV": 3.6}}, {"distance_Å": 1.0, "all_electrons_eV": 25.79, "VASP_eV": {"N and Rh at 400 eV": 29.69, "N and Rh_pv at 400 eV": 37.53, "N_h_GW and Rh_sv_GW at 900 eV": 26.87}, "error_in_%": {"N and Rh at 400 eV": 15.1, "N and Rh_pv at 400 eV": 45.5, "N_h_GW and Rh_sv_GW at 900 eV": 4.2}}, {"distance_Å": 1.1, "all_electrons_eV": 10.73, "VASP_eV": {"N and Rh at 400 eV": 14.31, "N and Rh_pv at 400 eV": 17.01, "N_h_GW and Rh_sv_GW at 900 eV": 11.29}, "error_in_%": {"N and Rh at 400 eV": 33.3, "N and Rh_pv at 400 eV": 58.5, "N_h_GW and Rh_sv_GW at 900 eV": 5.2}}, {"distance_Å": 1.2, "all_electrons_eV": 2.049, "VASP_eV": {"N and Rh at 400 eV": 4.29, "N and Rh_pv at 400 eV": 5.032, "N_h_GW and Rh_sv_GW at 900 eV": 2.312}}, {"distance_Å": 1.3, "all_electrons_eV": -2.905, "VASP_eV": {"N and Rh at 400 eV": -1.814, "N and Rh_pv at 400 eV": -1.619, "N_h_GW and Rh_sv_GW at 900 eV": -2.781}}, {"distance_Å": 1.4, "all_electrons_eV": -5.584, "VASP_eV": {"N and Rh at 400 eV": -5.155, "N and Rh_pv at 400 eV": -5.061, "N_h_GW and Rh_sv_GW at 900 eV": -5.522}}, {"distance_Å": 1.5, "all_electrons_eV": -6.849, "VASP_eV": {"N and Rh at 400 eV": -6.707, "N and Rh_pv at 400 eV": -6.638, "N_h_GW and Rh_sv_GW at 900 eV": -6.814}}, {"distance_Å": 1.6, "all_electrons_eV": -7.241, "VASP_eV": {"N and Rh at 400 eV": -7.201, "N and Rh_pv at 400 eV": -7.156, "N_h_GW and Rh_sv_GW at 900 eV": -7.218}}, {"distance_Å": 1.8, "all_electrons_eV": -6.689, "VASP_eV": {"N and Rh at 400 eV": -6.697, "N and Rh_pv at 400 eV": -6.669, "N_h_GW and Rh_sv_GW at 900 eV": -6.676}}, {"distance_Å": 2.0, "all_electrons_eV": -5.505, "VASP_eV": {"N and Rh at 400 eV": -5.526, "N and Rh_pv at 400 eV": -5.495, "N_h_GW and Rh_sv_GW at 900 eV": -5.494}}]}, "notes_on_the_results": {"doubts": ["At 1.3, 1.4, 1.5 Å MP2 is over 1.5 eV and over 10% from CCSD(T), so its second order isn't enough there."]}, "run_times": ["a free atom's levels in PySCF, in r²SCAN and then Hartree–Fock, to choose its frozen core, 2 runs (1 atoms): 2 to 23 s each on 16 vCPUs (AMD EPYC).", "all-electron runs of a free atom in PySCF: a search of its configurations in r²SCAN, and then LDA, PBE0, ωB97M-V, Hartree–Fock, MP2 and CCSD(T), 2 runs (1 atoms): 7 to 159 s each on 16 vCPUs (AMD EPYC, Intel Xeon).", "all-electron runs of the pair at each distance in PySCF: a search of its configurations in r²SCAN, and then LDA, PBE0, ωB97M-V, Hartree–Fock, MP2 and CCSD(T) (2 atoms): 1,493 s on 32 vCPUs (AMD EPYC).", "a search of the pair's configurations, in all-electron Hartree–Fock in PySCF (2 atoms): 458 s on 16 vCPUs (Intel Xeon).", "all-electron runs of a free atom in PySCF, from each high-spin filling of its s and d orbitals: r²SCAN, LDA, PBE0, ωB97M-V, Hartree–Fock, MP2 and CCSD(T) (1 atoms): 159 s on 16 vCPUs (AMD EPYC).", "all-electron r²SCAN single points without spin in PySCF, of the pair and its atoms (2 atoms): 62 s on 16 vCPUs (AMD EPYC)."]}